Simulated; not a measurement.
{"formula": "HAsO2", "space_group": "Pna2_1", "property": "effective masses", "method": {"name": "r²SCAN+rVV10 without spin–orbit coupling or phonons, as the bare bands' conductivity masses, averaged over each edge's carriers at 300 K", "program": "The DFT code and BoltzTraP2 26.3.1", "known_error": "In our tests against HSE06 with spin–orbit coupling, r²SCAN's mean masses were 8% off for the electrons of 12 semiconductors and 13% off for the holes of nine, which were mostly too light."}, "notes": ["A carrier's mass is the harmonic mean over directions.", "The distance to the next band is the least at one k-point, among the states within 0.1 eV of the edge.", "Coordinates of k are in the reciprocal axes of the conventional cell.", "The remaining notes are on the crystal's structure and ground state.", "The gap in r²SCAN+rVV10 is typically 20 to 30% too narrow, by our tests."], "caution": "The crystal's structure or ground state is in some doubt; see the notes after the results.", "structure": {"cell": {"a": 8.735, "b": 5.002, "c": 4.516}, "sites": [["H", "4a", 0.0222, 0.0252, 0], ["As", "4a", 0.1188, 0.4233, 0.2032], ["O", "4a", -0.0733, 0.9272, 0.6892], ["O", "4a", 0.0681, 0.4605, 0.5839]], "relaxed_in": "r²SCAN+rVV10", "starting_structure": "a calculated one from the Alexandria database"}, "values": {"electron_mass_mₑ": 1.5, "electron_masses_by_direction_mₑ": {"along c": 0.76, "along a": 2.8, "along b": 3.4}, "electron_density_of_states_mass_mₑ": 2.9, "effective_density_of_conduction_states_at_300_K_per_cm3": 1.2e+20, "conduction_bottom_at": "near k = (0, 0.2, 0)", "distance_to_the_next_conduction_band_eV": 0.33, "hole_mass_mₑ": 1.9, "hole_masses_by_direction_mₑ": {"along c": 1.2, "along a": 2.3, "along b": 3.2}, "hole_density_of_states_mass_mₑ": 1.9, "effective_density_of_valence_states_at_300_K_per_cm3": 6.8e+19, "valence_top_at": "Γ", "distance_to_the_next_valence_band_eV": 0.11}, "ground_state": {"method": "r²SCAN+rVV10", "program": "dft", "energy_above_hull_meV_per_atom": 17, "magnetic_order": "none"}, "notes_on_the_results": {"notes": ["The remaining notes are on the crystal's structure and ground state.", "The crystal's relaxation moved far from the starting structure."]}, "run_times": {"this_property": ["r²SCAN+rVV10 single point with band energies, 6 runs (16 atoms, 48 k-points): from 5 s (bands at 40 k-points) to 23 s (bands at 320 k-points) on 16 vCPUs, summing to 76 s.", "r²SCAN+rVV10 single point with band energies (16 atoms, 48 k-points, bands at 1 k-point): 7 s on 4 vCPUs (AMD EPYC).", "BoltzTraP2, band interpolation and Boltzmann transport (16 atoms, 6 bands, 573 irreducible k-points): 40 s on 4 vCPUs (AMD EPYC).", "Together these used 23 vCPU-minutes."]}}